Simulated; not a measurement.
{"formula": "C4H12Cl4Se2Te", "space_group": "P2_1/c", "property": "electric field gradients and quadrupole couplings", "method": {"name": "r²SCAN+rVV10", "program": "dft", "known_error": "In our tests on 74 crystals, 83 quadrupole couplings of various elements lay typically 10% from the measured ones, and within 25% four times in five, though small ones can be far off."}, "notes": ["The gradients are for atoms at rest. Vzz is the tensor's principal value of largest size. A coupling is the size of eQVzz/h, for the isotope's tabulated quadrupole moment Q (Stone, IAEA, INDC(NDS)-0833, 2021). A site's number counts its element's sites in the structure's order.", "Spin–orbit coupling is left out, which can move the gradients at and beside Te. In our tests it moved some heavy elements' by next to nothing, and Bi's in Bi₂Se₃ by over half.", "Our tests had no ²H. Where water or a CH₃, NH₃ or NH₄ group turns, a measured coupling is an average, and can be far smaller.", "The remaining notes are on the crystal's structure and ground state.", "With spin–orbit coupling a gap in r²SCAN+rVV10 is usually too narrow, so it needn't be nearer the real one than the gap without."], "caution": "Some of these results are doubtful; see the notes after them.", "values": {"sites": {"C1": {"Vzz_1e21_V_per_m2": 3.31, "asymmetry": 0.06}, "C2": {"Vzz_1e21_V_per_m2": 3.48, "asymmetry": 0.04}, "H1": {"Vzz_1e21_V_per_m2": 2.76, "asymmetry": 0.02, "isotope": "2H", "quadrupole_coupling_size_MHz": 0.191, "highest_NQR_line_MHz": 0.144}, "H2": {"Vzz_1e21_V_per_m2": 2.8, "asymmetry": 0.04, "isotope": "2H", "quadrupole_coupling_size_MHz": 0.194, "highest_NQR_line_MHz": 0.147}, "H3": {"Vzz_1e21_V_per_m2": 2.76, "asymmetry": 0.02, "isotope": "2H", "quadrupole_coupling_size_MHz": 0.191, "highest_NQR_line_MHz": 0.144}, "H4": {"Vzz_1e21_V_per_m2": 2.78, "asymmetry": 0.03, "isotope": "2H", "quadrupole_coupling_size_MHz": 0.192, "highest_NQR_line_MHz": 0.145}, "H5": {"Vzz_1e21_V_per_m2": 2.82, "asymmetry": 0.04, "isotope": "2H", "quadrupole_coupling_size_MHz": 0.195, "highest_NQR_line_MHz": 0.148}, "H6": {"Vzz_1e21_V_per_m2": 2.79, "asymmetry": 0.02, "isotope": "2H", "quadrupole_coupling_size_MHz": 0.193, "highest_NQR_line_MHz": 0.146}, "Te": {"Vzz_1e21_V_per_m2": -26.0, "asymmetry": 0.08}, "Se": {"Vzz_1e21_V_per_m2": -26.1, "asymmetry": 0.93}, "Cl1": {"Vzz_1e21_V_per_m2": 16.7, "asymmetry": 0.15, "Vzz_axis": "towards a neighbouring Te", "isotope": "35Cl", "quadrupole_coupling_size_MHz": 33.1, "highest_NQR_line_MHz": 16.6}, "Cl2": {"Vzz_1e21_V_per_m2": 17.4, "asymmetry": 0.12, "Vzz_axis": "towards a neighbouring Te", "isotope": "35Cl", "quadrupole_coupling_size_MHz": 34.4, "highest_NQR_line_MHz": 17.2}}}, "structure": {"cell": {"a": 6.375, "b": 13.092, "c": 8.559, "beta": 115.63}, "sites": [["C", "4e", 0.1262, 0.231, 0.635], ["C", "4e", 0.4712, 0.1287, 0.372], ["H", "4e", 0.0092, 0.2356, 0.1834], ["H", "4e", 0.0289, 0.2024, 0.5039], ["H", "4e", 0.2327, 0.1705, 0.7191], ["H", "4e", 0.33, 0.1108, 0.4066], ["H", "4e", 0.4163, 0.5631, 0.1095], ["H", "4e", 0.4293, 0.6948, 0.0574], ["Te", "2a", 0, 0, 0], ["Se", "4e", 0.3392, 0.1644, 0.1276], ["Cl", "4e", 0.1167, 0.536, 0.2575], ["Cl", "4e", 0.2989, 0.6266, 0.6931]], "relaxed_in": "r²SCAN+rVV10", "starting_structure": "a measured one from the Crystallography Open Database"}, "ground_state": {"method": "r²SCAN+rVV10", "program": "dft", "energy_above_hull_meV_per_atom": 27, "magnetic_order": "none"}, "notes_on_the_results": {"notes": ["By Löwdin's projections, Cl1's p orbital along the axis of Vzz holds 1.61 electrons, and the two across it 1.94 each on average; Cl2's p orbital along the axis of Vzz holds 1.61 electrons, and the two across it 1.94 each on average. These counts move charge from anions to cations, so they compare only between sites with like neighbours, and to about 0.03 electron. In our tests such counts followed large changes of a gradient, but not always those of about 10%.", "Where the asymmetry is near 1, Vzz's sign and axis say little.", "The remaining notes are on the crystal's structure and ground state.", "In our tests on crystals of molecules, so narrow a gap in r²SCAN+rVV10 was typically 25 to 40% narrower than HSE06's, which may itself be too narrow."]}, "run_times": {"this_property": ["r²SCAN+rVV10 single point with electric field gradients (46 atoms, 60 k-points): 15 s on 16 vCPUs (AMD EPYC).", "r²SCAN+rVV10 single point (46 atoms, 60 k-points): 23 s on 16 vCPUs (AMD EPYC).", "Together these used 10 vCPU-minutes."]}}